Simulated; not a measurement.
{"fragment": "CH3C(CH2)NC(CH3)NC(CH3)CH3", "formula": "C8H14N2", "face": "δ-Ni₂Si(100)", "about": "Part of a network of reactions for the thermal atomic layer deposition of Ni2Si on itself. The slab was cut from the crystal at rev-vdW-DF2's lattice (a = 5.016, b = 3.715, c = 7.040 Å), and is 6.9 Å thick, with its lowest 44% of atoms held and Ni outermost. In rev-vdW-DF2 it had the lowest surface energy, by only 1 to 3%, of 57 endings of 9 low-index faces that aren't polar, each in its smallest cell, at chemical potentials midway between those of the film's equilibria with its two neighbouring solids. In rev-vdW-DF2's tests of this slab with Cl, CO and an adatom, a finer k-mesh than the energies' moved an energy of adsorption by up to 0.007 eV (0.5%), a wider cell (where the site was the same) by 0.009 eV (0.7%), and more held layers by 0.07 eV (5.0%), where the percentages are of those energies' mean size. The film is taken to be this form of the crystal, though it may grow in another, or be amorphous.", "method": "Plane-wave PAW DFT. rev-vdW-DF2 made the structures and vibrations, from starts that learned potentials proposed, and r²SCAN+rVV10, optB88-vdW and RPBE are single points on those structures. optB88-vdW is close kin to rev-vdW-DF2, so their agreement shows little, and RPBE has no dispersion, so it binds large fragments too weakly. A star marks what is adsorbed. Each fragment is alone in its cell on a clean face, where a film that grows is crowded and rough. Energies are electronic, with no zero-point energy unless they say so. The slab is Ni72Si36, with its lowest 48 atoms held, in a cell of 1.57 nm² by 25 Å, with a dipole correction. Its k-mesh is 2×2 shifted for structures and 2×2 shifted for energies, which are extrapolated from a Gaussian smearing of 0.2 eV. Each energy had a search for lower electronic states. rev-vdW-DF2's also tested for a magnet, and the other methods have spin only where it found one. Free molecules and solids were relaxed in rev-vdW-DF2 too, in cells and meshes of their own, and each method has one cutoff for them and the slab. Atoms count as bonded within 1.22 times the sum of their covalent radii plus 0.1 Å, and hollows of different stacking aren't told apart. Wavenumbers are with the slab held still, so by the reduced mass the stretch of a bond to one of its atoms is too low, by up to about half where that atom is much the lighter.", "search": "The learned potential PET-MAD relaxed 112 starts, which were made by docking it at random sites. It then tried 96 changes to the lowest. Another learned potential relaxed 144 more starts. DFT relaxed 4 of the proposed structures.", "known_errors": ["Against 9 binding energies of H, O and small molecules on Ru, Rh and Ir, derived from measurements, the mean absolute error was 0.33 eV (29% of the mean size) in rev-vdW-DF2, 0.49 (43%) in r²SCAN+rVV10, 0.33 (29%) in optB88-vdW and 0.29 (25%) in RPBE. In rev-vdW-DF2, all of them were too strong. RPBE's error is mostly that of NH₃ and two alkanes, which it binds too weakly or not at all. In rev-vdW-DF2, 7 differences between them of over 0.2 eV (0.61 on average) were 25% off, and 100% had the right sign. So rev-vdW-DF2 missed our pass mark (0.2 eV and 25%, with differences under 50% off and 85% right in sign). Trends between faces are barely tested. No measured case had a halogen, a precursor or a large ligand, or was on Mo or a compound.", "A random 75 early fragments were searched again, about three times as hard and from another seed. In rev-vdW-DF2 that found a state over 0.1 eV lower (3% of a mean formation energy) in 6 of them, by at most 0.8 eV. The larger ones among them had had about 50 to 65 starts on PET-MAD, where later ones have 112."], "adsorption_energy_eV": {"reaction": "CH3C(CH2)NC(CH3)NC(CH3)CH3(g) → CH3C(CH2)NC(CH3)NC(CH3)CH3*", "rev-vdW-DF2": -2.9, "r²SCAN+rVV10": -3.35, "optB88-vdW": -2.82, "RPBE": -0.73, "range": "2.62 eV, 107% of their mean size (0.53 eV without RPBE)", "signs": "agree"}, "formation_energy_eV": {"reaction": "8 CH4(g) + 2 NH3(g) → CH3C(CH2)NC(CH3)NC(CH3)CH3* + 12 H2(g)", "rev-vdW-DF2": 6.27, "r²SCAN+rVV10": 7.01, "optB88-vdW": 6.19, "RPBE": 9.78, "range": "3.59 eV, 49% of their mean size (0.82 eV without RPBE)", "signs": "agree"}, "desorption": {"about": "Whole, by detailed balance with an ideal gas, assuming that every collision sticks with no barrier, on 15 sites a nm². It may react sooner. The adsorbate's atoms vibrate harmonically on a rigid slab, with imaginary modes and those under 50 cm⁻¹ raised to that, which understates the entropy of what is loosely bound.", "°C": [200, 300, 400], "rev-vdW-DF2_zero_point_change_on_adsorbing_eV": 0.03, "free_energy_of_adsorption_at_10_Pa_eV": {"rev-vdW-DF2": [-1.24, -0.89, -0.55], "r²SCAN+rVV10": [-1.69, -1.35, -1.01], "optB88-vdW": [-1.17, -0.82, -0.48]}, "log10_rate_constant_per_s": {"rev-vdW-DF2": [-9.3, -4.1, -0.4], "r²SCAN+rVV10": [-14.2, -8.1, -3.8], "optB88-vdW": [-8.6, -3.4, 0.2], "range": [5.6, 4.7, 4.0]}, "unbound_at_this_structure_or_too_weakly_bound_for_a_rate_in": ["RPBE"]}, "in_rev-vdW-DF2": {"bonded": "C to 1 Ni (×3); N to 1 Ni; N to 1 Si", "bonds_to_the_slab_Å": {"C1–Ni(s)": [2.06], "C4–Ni(s)": [2.15], "N9–Ni(s)": [1.92], "N15–Si(s)": [1.81], "C16–Ni(s)": [2.0]}, "own_bonds_Å": {"C1–C4": 1.4, "C4–C5": 1.51, "C4–N9": 1.43, "N9–C10": 1.32, "C10–C11": 1.5, "C10–N15": 1.35, "N15–C16": 1.48, "C16–C17": 1.53, "C16–C21": 1.53}, "bader_charge_e": -0.94, "bader_charges_e": {"C1": -0.12, "C4": 0.27, "C5": 0.02, "N9": -1.14, "C10": 1.03, "C11": 0.02, "N15": -1.4, "C16": 0.17, "C17": 0.02, "C21": 0.02}, "work_function_eV": {"clean": 4.96, "with_it": 4.08}, "d_band_centre_of_the_bonded_atoms_when_clean_eV": -1.44, "largest_move_of_a_slab_atom_Å": 0.32, "wavenumbers_cm-1": "55 77 95 125 141 163 184 192 206 210 221 250 262 280 298 317 354 383 425 455 469 474 552 565 691 738 788 821 844 887 905 928 958 974 997 1010 1013 1053 1063 1124 1153 1229 1319 1331 1345 1348 1352 1373 1399 1412 1413 1419 1422 1429 1437 1447 1471 1483 2869 2880 2902 2951 2953 2958 2961 3000 3002 3009 3022 3027 3067 3113", "poses_and_their_eV_above_it_on_the_structures_mesh": [["C to 1 Ni (×3); N to 1 Ni; N to 1 Si", 0.0], ["C to 1 Ni (×3); N to 1 Si; N to 1 Ni", 0.0], ["C to 1 Ni (×3); N to 1 Ni; N to 1 Si", 0.06], ["C to 1 Ni (×4); N to 1 Si; N to 1 Ni; H to 1 Ni", 0.14]], "structure_Å": "C1 0.00 0.00 2.05; H2 -0.66 -0.66 2.62; H3 1.05 -0.29 2.01; C4 -0.37 1.34 1.88; C5 -1.65 1.88 2.49; H6 -2.04 2.73 1.90; H7 -2.42 1.10 2.55; H8 -1.46 2.25 3.52; N9 0.55 2.29 1.36; C10 1.17 3.23 2.05; C11 1.11 3.27 3.55; H12 0.89 2.27 3.94; H13 2.06 3.61 3.97; H14 0.33 3.96 3.89; N15 1.86 4.14 1.34; C16 2.64 5.32 1.79; C17 1.81 6.32 2.59; H18 2.33 7.29 2.65; H19 0.83 6.49 2.11; H20 1.64 5.97 3.63; C21 3.93 4.95 2.52; H22 3.74 4.64 3.57; H23 4.61 5.82 2.57; H24 4.46 4.13 2.01; Ni(s) -0.68 0.15 0.12; Ni(s) 0.62 2.23 -0.56; Si(s) 1.89 4.19 -0.47; Ni(s) 3.12 6.15 0.04"}, "run_times": ["a search for a fragment's poses with the learned potential PET-MAD (132 atoms): 1,499 s on 16 vCPUs (Intel Xeon).", "relaxations with a learned potential, and not DFT (132 atoms): 21 s on one shared H100.", "rev-vdW-DF2 relaxation of a slab, 5 runs (108 to 132 atoms): 70 to 299 s each on 16 vCPUs (AMD EPYC).", "rev-vdW-DF2 single point on a slab, with a search for lower electronic states, 3 runs (108 to 132 atoms): 65 to 739 s each on 16 vCPUs (AMD EPYC).", "r²SCAN+rVV10 single point on a slab, with a search for lower electronic states, 2 runs (108 to 132 atoms): 272 to 343 s each on 16 vCPUs (AMD EPYC, Intel Xeon).", "optB88-vdW single point on a slab, with a search for lower electronic states, 2 runs (108 to 132 atoms): 76 to 80 s each on 16 vCPUs (AMD EPYC).", "RPBE single point on a slab, with a search for lower electronic states, 2 runs (108 to 132 atoms): 50 to 70 s each on 16 vCPUs (AMD EPYC).", "rev-vdW-DF2 force constants of an adsorbate by finite differences in the DFT code, 4 runs (132 atoms): 1,021 to 3,074 s each on 16 vCPUs (AMD EPYC, Intel Xeon)."]}